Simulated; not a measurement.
{"material": "amorphous Y₀.₉Hf₀.₁O₁.₅₅ on InAs", "family": "amorphous insulators on silicon, germanium and other cubic channels", "design": {"channel": "InAs", "host": "Y", "guest": "Hf", "share": 0.1, "nitrogen": 0}, "what": "one periodic stack of amorphous Y₀.₉Hf₀.₁O₁.₅₅ and InAs(001), with two interfaces", "formula": "Hf6In48Y52As40O102", "method": "A stack is periodic, with two abrupt interfaces on InAs(001), and has no native oxide, interlayer, hydrogen or fixed charge. Both of the channel's faces end in In. The insulator has just enough extra anions to take the electrons of the faces' cut bonds. The insulator was melted and quenched between the faces by the learned potential PET-MAD, with every mass set to 25 u, under restraints that keep the channel whole, its back bonds free of anions, the anions apart and the film unpolarised. Then r²SCAN relaxed it for up to about eight steps at one k-point, with the channel's inner planes held, and lined up the two sides by the potentials at their atoms. The insulator's edges are medians over 6 cells of the glass alone, which PET-MAD quenched and r²SCAN relaxed. They are from PBE0 with 1/ε∞ of exact exchange, in one snapshot of PET-MAD's zero-point and 300 K vibrations. The channel's edges are HSE06's at r²SCAN's lattice, with the valence edge raised as spin–orbit coupling raises r²SCAN's. The code is our DFT code, but for the channel's lattice and spin–orbit shift and the glass's ε∞, which are VASP's.", "check_against_measurements": {"summary": "This method failed its check, against internal photoemission from one group on 12 channels and photoemission from seven groups on silicon. Between channels, a change in the insulator's conduction edge over the channel's valence edge was 0.68 eV off (root mean square), where 0.5 was allowed and predicting no change gives 0.70. A change of insulator was 0.69 eV off for electrons, against 0.64, and 0.87 for holes, against 0.92. Without silica, both were about twice as far off as predicting no change. Against internal photoemission, the conduction edges of insulators other than silica lay 0.5 eV too low on silicon, on average, and 0.5 eV too high on germanium. Barriers for holes were 0.7 eV too high on average, and Al₂O₃'s and HfO₂'s on silicon 0.9 to 2.3 eV too high. Nine of the alloy channels weren't compared, SiGe among them. The channel's gap, which the barrier for electrons subtracts, is unchecked, as are the density, the permittivity and the bonds.", "properties": {}}, "caveats": ["The potential feels no long-range field, and it sets where the ions near the interface end up, and so the interface's dipole. Melting eight pairs again in r²SCAN moved their mean barriers by up to 0.7 eV, and the standard errors leave that out.", "A stack has a gap if r²SCAN gives it over 0.3 eV at its one k-point. The others are averaged in, and the mean is unsound if they are the majority.", "By our own rule, a cell is partly crystallised if its cations' strongest Bragg peak is over half a perfect crystal's. Glassy ones have 0.15 to 0.4 of it, and some lie between.", "The hybrid's gaps of these glasses can miss those of real films by about 2 eV either way. Silica's is 9.9 eV against a measured 8.9 (Afanas'ev and Stesmans, 2000)."], "this_stack": {"electron_barrier_ev": 3.49, "hole_barrier_ev": 2.02, "r2scan_gap_at_one_k_point_ev": 1.192}, "mean_of_all_stacks": {"electron_barrier_ev": 3.227, "hole_barrier_ev": 2.283, "percent_with_a_gap": 100.0}, "partly_crystallised": false, "strongest_bragg_peak_of_the_cations": 0.385, "mean_atom_of_the_channel_faces": {"bonds_to_insulator_anions": 2.062, "bonds_to_insulator_cations": 0.125, "bonds_along_the_face": 0.0, "share_with_under_four_bonds": 0.0}, "largest_force_left_ev_angstrom": 0.064, "quench_ps": 13.8, "structure_from_learned_potential": {"lattice_angstrom": [[12.219, 0.0, 0.0], [0.0, 12.219, 0.0], [0.0, 0.0, 33.98]], "sites_fractional": [["In", 0.0274, 0.0305, 0.4418], ["In", 0.2442, 0.2587, 0.4436], ["In", 0.02, 0.5584, 0.4593], ["In", 0.2703, 0.7657, 0.4448], ["In", 0.4728, 0.9901, 0.4504], ["In", 0.7177, 0.2486, 0.4444], ["In", 0.4923, 0.4363, 0.4511], ["In", 0.7416, 0.775, 0.4564], ["As", 0.1126, 0.3984, 0.4097], ["As", 0.3713, 0.1282, 0.403], ["As", 0.1301, 0.8783, 0.4025], ["As", 0.3918, 0.6137, 0.4103], ["As", 0.6218, 0.3729, 0.3938], ["As", 0.8757, 0.1379, 0.4038], ["As", 0.6179, 0.8835, 0.4064], ["As", 0.8723, 0.645, 0.4106], ["In", 0.005, 0.2603, 0.3601], ["In", 0.252, 0.0025, 0.3573], ["In", 0.9996, 0.7515, 0.3595], ["In", 0.2529, 0.5045, 0.3622], ["In", 0.4927, 0.2417, 0.3551], ["In", 0.7522, 0.0025, 0.3604], ["In", 0.5022, 0.7479, 0.3612], ["In", 0.7616, 0.5127, 0.3593], ["As", 0.125, 0.125, 0.3146], ["As", 0.375, 0.375, 0.3146], ["As", 0.125, 0.625, 0.3146], ["As", 0.375, 0.875, 0.3146], ["As", 0.625, 0.125, 0.3146], ["As", 0.875, 0.375, 0.3146], ["As", 0.625, 0.625, 0.3146], ["As", 0.875, 0.875, 0.3146], ["In", 0.0, 0.0, 0.2697], ["In", 0.25, 0.25, 0.2697], ["In", 0.0, 0.5, 0.2697], ["In", 0.25, 0.75, 0.2697], ["In", 0.5, 0.0, 0.2697], ["In", 0.75, 0.25, 0.2697], ["In", 0.5, 0.5, 0.2697], ["In", 0.75, 0.75, 0.2697], ["As", 0.125, 0.375, 0.2247], ["As", 0.375, 0.125, 0.2247], ["As", 0.125, 0.875, 0.2247], ["As", 0.375, 0.625, 0.2247], ["As", 0.625, 0.375, 0.2247], ["As", 0.875, 0.125, 0.2247], ["As", 0.625, 0.875, 0.2247], ["As", 0.875, 0.625, 0.2247], ["In", 0.0, 0.25, 0.1798], ["In", 0.25, 0.0, 0.1798], ["In", 0.0, 0.75, 0.1798], ["In", 0.25, 0.5, 0.1798], ["In", 0.5, 0.25, 0.1798], ["In", 0.75, 0.0, 0.1798], ["In", 0.5, 0.75, 0.1798], ["In", 0.75, 0.5, 0.1798], ["As", 0.125, 0.125, 0.1348], ["As", 0.375, 0.375, 0.1348], ["As", 0.125, 0.625, 0.1348], ["As", 0.375, 0.875, 0.1348], ["As", 0.625, 0.125, 0.1348], ["As", 0.875, 0.375, 0.1348], ["As", 0.625, 0.625, 0.1348], ["As", 0.875, 0.875, 0.1348], ["In", 0.0003, 0.0025, 0.0845], ["In", 0.2449, 0.2506, 0.0901], ["In", 0.0037, 0.4985, 0.0887], ["In", 0.2461, 0.7544, 0.0868], ["In", 0.5008, 0.994, 0.0896], ["In", 0.7602, 0.2416, 0.0901], ["In", 0.4949, 0.5066, 0.0922], ["In", 0.7434, 0.76, 0.0905], ["As", 0.1347, 0.3778, 0.0412], ["As", 0.3614, 0.1102, 0.0472], ["As", 0.1366, 0.8831, 0.0365], ["As", 0.3784, 0.6234, 0.0428], ["As", 0.6305, 0.3819, 0.0527], ["As", 0.8784, 0.1379, 0.037], ["As", 0.6216, 0.8775, 0.0382], ["As", 0.8706, 0.6341, 0.0477], ["In", 0.0324, 0.2718, 0.9835], ["In", 0.25, 0.0395, 0.9836], ["In", 0.9803, 0.7652, 0.0016], ["In", 0.3016, 0.4617, 0.9978], ["In", 0.4958, 0.251, 0.0192], ["In", 0.7147, 0.0374, 0.9962], ["In", 0.5153, 0.7274, 0.9949], ["In", 0.7338, 0.519, 0.0062], ["Y", 0.4596, 0.5359, 0.6888], ["O", 0.7119, 0.1529, 0.4914], ["O", 0.275, 0.3436, 0.7561], ["O", 0.1267, 0.2343, 0.8737], ["Y", 0.8452, 0.859, 0.6256], ["Y", 0.3215, 0.3498, 0.5421], ["O", 0.1448, 0.9073, 0.6995], ["O", 0.1714, 0.6707, 0.8917], ["O", 0.1606, 0.6508, 0.4741], ["O", 0.3222, 0.7695, 0.5591], ["Y", 0.9452, 0.2643, 0.8661], ["O", 0.5665, 0.6481, 0.5726], ["O", 0.5441, 0.3626, 0.7088], ["O", 0.0478, 0.356, 0.7133], ["O", 0.8128, 0.3591, 0.654], ["O", 0.0296, 0.5717, 0.645], ["Y", 0.2273, 0.5357, 0.632], ["O", 0.7698, 0.2474, 0.8855], ["Y", 0.4672, 0.9258, 0.8985], ["O", 0.1909, 0.6978, 0.7206], ["O", 0.6679, 0.8437, 0.6418], ["O", 0.6855, 0.0942, 0.7313], ["O", 0.6499, 0.1706, 0.8258], ["Y", 0.2195, 0.0659, 0.8652], ["O", 0.6943, 0.6583, 0.498], ["O", 0.1144, 0.4773, 0.7868], ["Y", 0.7722, 0.1749, 0.7782], ["O", 0.0726, 0.4056, 0.9448], ["O", 0.5376, 0.8752, 0.5702], ["Y", 0.7201, 0.0586, 0.8732], ["O", 0.34, 0.0448, 0.9312], ["Y", 0.966, 0.0475, 0.9339], ["O", 0.4777, 0.0747, 0.5027], ["O", 0.3052, 0.8948, 0.757], ["Y", 0.7128, 0.4424, 0.7004], ["O", 0.8686, 0.987, 0.6734], ["Y", 0.2263, 0.6411, 0.5339], ["Hf", 0.1064, 0.0966, 0.5277], ["O", 0.1661, 0.1489, 0.7149], ["O", 0.2039, 0.9791, 0.5475], ["O", 0.794, 0.5836, 0.9142], ["O", 0.0813, 0.9605, 0.8934], ["O", 0.0278, 0.8671, 0.6314], ["Y", 0.0601, 0.1313, 0.7657], ["Y", 0.8286, 0.6138, 0.8514], ["Y", 0.7523, 0.2606, 0.9468], ["O", 0.8319, 0.7052, 0.5871], ["O", 0.357, 0.3571, 0.4779], ["Hf", 0.6732, 0.3373, 0.8485], ["Y", 0.4439, 0.7417, 0.6068], ["O", 0.2243, 0.6994, 0.8017], ["O", 0.3818, 0.3139, 0.9767], ["Y", 0.4529, 0.3577, 0.7632], ["O", 0.8288, 0.4205, 0.968], ["Y", 0.5695, 0.491, 0.5966], ["O", 0.7931, 0.9771, 0.8047], ["O", 0.7551, 0.8841, 0.5014], ["O", 0.6779, 0.5033, 0.849], ["O", 0.8869, 0.5142, 0.71], ["O", 0.407, 0.5523, 0.6253], ["Y", 0.3144, 0.0732, 0.7478], ["Y", 0.1873, 0.3222, 0.8152], ["O", 0.5245, 0.3478, 0.8204], ["O", 0.4808, 0.7748, 0.8027], ["Y", 0.5387, 0.1595, 0.7027], ["O", 0.3492, 0.2355, 0.6773], ["Y", 0.0495, 0.0356, 0.6676], ["O", 0.7728, 0.0611, 0.9394], ["O", 0.6263, 0.9063, 0.8656], ["O", 0.9676, 0.4004, 0.5992], ["Y", 0.128, 0.8311, 0.7613], ["Y", 0.6296, 0.7388, 0.6904], ["O", 0.956, 0.8792, 0.9579], ["Y", 0.8498, 0.9423, 0.7373], ["O", 0.4298, 0.539, 0.7619], ["O", 0.8116, 0.3329, 0.8161], ["O", 0.7739, 0.9432, 0.5783], ["O", 0.1659, 0.0963, 0.6246], ["O", 0.1447, 0.1395, 0.4708], ["O", 0.6029, 0.1739, 0.9778], ["O", 0.9297, 0.2302, 0.9365], ["O", 0.9499, 0.777, 0.7277], ["O", 0.6655, 0.595, 0.7318], ["O", 0.462, 0.092, 0.5853], ["O", 0.6172, 0.546, 0.656], ["Y", 0.3456, 0.6595, 0.9066], ["O", 0.2831, 0.4798, 0.6933], ["Y", 0.0841, 0.2489, 0.6023], ["Y", 0.9731, 0.933, 0.8367], ["Hf", 0.3267, 0.8379, 0.8172], ["O", 0.3679, 0.8745, 0.4771], ["O", 0.9573, 0.758, 0.8576], ["Hf", 0.2184, 0.3145, 0.6991], ["O", 0.2201, 0.1407, 0.8018], ["O", 0.1108, 0.1232, 0.9678], ["O", 0.9302, 0.5286, 0.5111], ["O", 0.9093, 0.1194, 0.7353], ["O", 0.1468, 0.3677, 0.6461], ["O", 0.6094, 0.594, 0.9746], ["Y", 0.2468, 0.5596, 0.7552], ["Y", 0.6232, 0.0158, 0.6075], ["O", 0.7125, 0.6993, 0.8107], ["O", 0.7082, 0.1561, 0.5702], ["O", 0.4566, 0.725, 0.6807], ["O", 0.7891, 0.308, 0.7345], ["Y", 0.8088, 0.1734, 0.6843], ["O", 0.3458, 0.8154, 0.8742], ["Y", 0.6458, 0.8601, 0.8038], ["O", 0.488, 0.6011, 0.8738], ["O", 0.2198, 0.4562, 0.8569], ["Y", 0.3164, 0.8407, 0.6897], ["O", 0.0015, 0.6489, 0.955], ["O", 0.5449, 0.1004, 0.891], ["Y", 0.6875, 0.7758, 0.5524], ["O", 0.9138, 0.5736, 0.7966], ["O", 0.9117, 0.0812, 0.8671], ["Y", 0.5724, 0.2062, 0.534], ["O", 0.9539, 0.1962, 0.6436], ["O", 0.1963, 0.2267, 0.5493], ["Y", 0.749, 0.498, 0.5103], ["Y", 0.4694, 0.1605, 0.8325], ["Y", 0.0652, 0.7329, 0.677], ["O", 0.225, 0.7189, 0.6412], ["O", 0.6484, 0.1434, 0.6529], ["Y", 0.394, 0.952, 0.5423], ["Hf", 0.9721, 0.4227, 0.6655], ["Y", 0.4662, 0.2185, 0.9274], ["O", 0.4856, 0.349, 0.5619], ["O", 0.0948, 0.6919, 0.5676], ["O", 0.7144, 0.8219, 0.7393], ["O", 0.9666, 0.4897, 0.8759], ["O", 0.3846, 0.9994, 0.8368], ["O", 0.2402, 0.4896, 0.5656], ["O", 0.6023, 0.3534, 0.9111], ["Y", 0.3412, 0.0892, 0.6355], ["O", 0.354, 0.24, 0.8774], ["O", 0.9844, 0.0069, 0.4997], ["Y", 0.5442, 0.6052, 0.8127], ["O", 0.3103, 0.5073, 0.9404], ["O", 0.4558, 0.1703, 0.7645], ["O", 0.629, 0.3757, 0.4857], ["Y", 0.2238, 0.3667, 0.9091], ["O", 0.4509, 0.78, 0.9431], ["Y", 0.9419, 0.4111, 0.7669], ["Y", 0.6165, 0.5341, 0.912], ["Y", 0.1784, 0.8474, 0.5954], ["Y", 0.9569, 0.5834, 0.5785], ["Y", 0.8202, 0.042, 0.5269], ["Y", 0.1036, 0.5871, 0.8404], ["Y", 0.8216, 0.6632, 0.7528], ["Hf", 0.9398, 0.5107, 0.9341], ["O", 0.7327, 0.43, 0.5678], ["O", 0.1692, 0.9127, 0.8229], ["O", 0.4095, 0.0212, 0.6929], ["O", 0.3354, 0.9059, 0.6256], ["O", 0.0154, 0.2693, 0.802], ["O", 0.0063, 0.9602, 0.7745], ["Y", 0.0526, 0.7839, 0.9112], ["O", 0.9719, 0.1598, 0.5572], ["Y", 0.8238, 0.2899, 0.5941]]}, "structure_after_r2scan": {"lattice_angstrom": [[12.219, 0.0, 0.0], [0.0, 12.219, 0.0], [0.0, 0.0, 33.98]], "sites_fractional": [["In", 0.0257, 0.029, 0.4428], ["In", 0.2437, 0.2537, 0.4444], ["In", 0.0168, 0.5532, 0.4614], ["In", 0.266, 0.7601, 0.4458], ["In", 0.4695, 0.982, 0.4525], ["In", 0.7128, 0.2458, 0.4478], ["In", 0.4919, 0.4309, 0.4524], ["In", 0.7397, 0.7685, 0.4578], ["As", 0.1119, 0.3943, 0.4105], ["As", 0.3717, 0.1235, 0.4042], ["As", 0.1281, 0.876, 0.4034], ["As", 0.3912, 0.6106, 0.4113], ["As", 0.6197, 0.3674, 0.3948], ["As", 0.8733, 0.1382, 0.4057], ["As", 0.6171, 0.8801, 0.4075], ["As", 0.8723, 0.6418, 0.4112], ["In", 0.0032, 0.258, 0.3609], ["In", 0.2501, 0.0003, 0.3581], ["In", 0.9984, 0.7497, 0.36], ["In", 0.2518, 0.5025, 0.3632], ["In", 0.49, 0.2388, 0.3556], ["In", 0.7509, 0.0017, 0.3616], ["In", 0.5006, 0.7464, 0.3619], ["In", 0.7591, 0.5095, 0.3606], ["As", 0.125, 0.125, 0.3146], ["As", 0.375, 0.375, 0.3146], ["As", 0.125, 0.625, 0.3146], ["As", 0.375, 0.875, 0.3146], ["As", 0.625, 0.125, 0.3146], ["As", 0.875, 0.375, 0.3146], ["As", 0.625, 0.625, 0.3146], ["As", 0.875, 0.875, 0.3146], ["In", 0.0, 0.0, 0.2697], ["In", 0.25, 0.25, 0.2697], ["In", 0.0, 0.5, 0.2697], ["In", 0.25, 0.75, 0.2697], ["In", 0.5, 0.0, 0.2697], ["In", 0.75, 0.25, 0.2697], ["In", 0.5, 0.5, 0.2697], ["In", 0.75, 0.75, 0.2697], ["As", 0.125, 0.375, 0.2247], ["As", 0.375, 0.125, 0.2247], ["As", 0.125, 0.875, 0.2247], ["As", 0.375, 0.625, 0.2247], ["As", 0.625, 0.375, 0.2247], ["As", 0.875, 0.125, 0.2247], ["As", 0.625, 0.875, 0.2247], ["As", 0.875, 0.625, 0.2247], ["In", 0.0, 0.25, 0.1798], ["In", 0.25, 0.0, 0.1798], ["In", 0.0, 0.75, 0.1798], ["In", 0.25, 0.5, 0.1798], ["In", 0.5, 0.25, 0.1798], ["In", 0.75, 0.0, 0.1798], ["In", 0.5, 0.75, 0.1798], ["In", 0.75, 0.5, 0.1798], ["As", 0.125, 0.125, 0.1348], ["As", 0.375, 0.375, 0.1348], ["As", 0.125, 0.625, 0.1348], ["As", 0.375, 0.875, 0.1348], ["As", 0.625, 0.125, 0.1348], ["As", 0.875, 0.375, 0.1348], ["As", 0.625, 0.625, 0.1348], ["As", 0.875, 0.875, 0.1348], ["In", 0.0022, 0.9997, 0.0844], ["In", 0.246, 0.25, 0.0902], ["In", 0.0055, 0.4962, 0.0885], ["In", 0.2488, 0.7511, 0.0868], ["In", 0.5036, 0.9908, 0.0895], ["In", 0.7614, 0.2406, 0.0898], ["In", 0.4969, 0.5046, 0.0915], ["In", 0.7448, 0.7572, 0.09], ["As", 0.1331, 0.3733, 0.0414], ["As", 0.3621, 0.107, 0.0491], ["As", 0.1384, 0.8786, 0.0371], ["As", 0.3751, 0.616, 0.0424], ["As", 0.6331, 0.3803, 0.0524], ["As", 0.8799, 0.133, 0.0377], ["As", 0.6207, 0.8702, 0.0382], ["As", 0.8708, 0.6289, 0.048], ["In", 0.0295, 0.2641, 0.9842], ["In", 0.2509, 0.033, 0.9859], ["In", 0.9821, 0.7578, 0.0021], ["In", 0.3008, 0.4504, 0.9973], ["In", 0.4988, 0.246, 0.0206], ["In", 0.7157, 0.0301, 0.9975], ["In", 0.5148, 0.7163, 0.9951], ["In", 0.7389, 0.5126, 0.0044], ["Y", 0.4601, 0.523, 0.691], ["O", 0.708, 0.1459, 0.4938], ["O", 0.2743, 0.332, 0.757], ["O", 0.1255, 0.2228, 0.874], ["Y", 0.8487, 0.8447, 0.6269], ["Y", 0.3217, 0.3397, 0.5433], ["O", 0.1475, 0.8947, 0.7006], ["O", 0.1702, 0.6558, 0.8928], ["O", 0.1579, 0.6452, 0.4753], ["O", 0.3244, 0.7553, 0.5603], ["Y", 0.9436, 0.2523, 0.8668], ["O", 0.5716, 0.6322, 0.5743], ["O", 0.5459, 0.3488, 0.7107], ["O", 0.049, 0.3449, 0.7144], ["O", 0.8136, 0.345, 0.6565], ["O", 0.0329, 0.5596, 0.6465], ["Y", 0.2289, 0.5241, 0.6333], ["O", 0.7691, 0.2327, 0.8867], ["Y", 0.468, 0.9119, 0.8992], ["O", 0.1933, 0.6852, 0.7219], ["O", 0.673, 0.8299, 0.6438], ["O", 0.6851, 0.0854, 0.7332], ["O", 0.6511, 0.1564, 0.8273], ["Y", 0.2189, 0.0547, 0.8639], ["O", 0.6946, 0.6518, 0.4993], ["O", 0.113, 0.4654, 0.7878], ["Y", 0.7747, 0.1621, 0.7801], ["O", 0.0767, 0.3955, 0.9465], ["O", 0.5394, 0.8604, 0.5727], ["Y", 0.7207, 0.0452, 0.8746], ["O", 0.3509, 0.0343, 0.9365], ["Y", 0.9693, 0.0388, 0.9341], ["O", 0.4749, 0.0621, 0.5053], ["O", 0.3075, 0.8825, 0.758], ["Y", 0.7137, 0.429, 0.7027], ["O", 0.8696, 0.9742, 0.6743], ["Y", 0.2272, 0.63, 0.5345], ["Hf", 0.108, 0.086, 0.5288], ["O", 0.1657, 0.1368, 0.7157], ["O", 0.2043, 0.9681, 0.5491], ["O", 0.7938, 0.5667, 0.9169], ["O", 0.0838, 0.9508, 0.8939], ["O", 0.0305, 0.8543, 0.6327], ["Y", 0.0601, 0.1171, 0.7664], ["Y", 0.8285, 0.6004, 0.8536], ["Y", 0.752, 0.2509, 0.9476], ["O", 0.8344, 0.6905, 0.5882], ["O", 0.3566, 0.351, 0.4792], ["Hf", 0.6723, 0.3236, 0.8503], ["Y", 0.4453, 0.7265, 0.6082], ["O", 0.2253, 0.6868, 0.8031], ["O", 0.3841, 0.304, 0.9785], ["Y", 0.4522, 0.3435, 0.7646], ["O", 0.8383, 0.4066, 0.971], ["Y", 0.5701, 0.4761, 0.5994], ["O", 0.795, 0.9622, 0.8061], ["O", 0.7535, 0.8762, 0.5031], ["O", 0.6782, 0.4904, 0.8506], ["O", 0.887, 0.5028, 0.7113], ["O", 0.4093, 0.5389, 0.6269], ["Y", 0.3141, 0.0612, 0.7481], ["Y", 0.1843, 0.3106, 0.8153], ["O", 0.524, 0.3326, 0.8218], ["O", 0.4827, 0.7616, 0.8042], ["Y", 0.5389, 0.1481, 0.7038], ["O", 0.3501, 0.2228, 0.6788], ["Y", 0.0509, 0.0226, 0.6687], ["O", 0.7752, 0.0513, 0.941], ["O", 0.626, 0.8932, 0.8668], ["O", 0.9667, 0.3878, 0.6013], ["Y", 0.1302, 0.8186, 0.7624], ["Y", 0.6331, 0.7208, 0.6911], ["O", 0.9609, 0.8716, 0.9587], ["Y", 0.8507, 0.9272, 0.7381], ["O", 0.43, 0.5251, 0.7625], ["O", 0.8112, 0.3206, 0.8183], ["O", 0.7765, 0.9285, 0.5798], ["O", 0.1678, 0.0852, 0.6265], ["O", 0.1444, 0.1346, 0.4719], ["O", 0.6051, 0.1645, 0.9803], ["O", 0.9301, 0.2205, 0.9368], ["O", 0.9503, 0.7631, 0.7279], ["O", 0.6649, 0.5792, 0.7356], ["O", 0.467, 0.0786, 0.5868], ["O", 0.6194, 0.5357, 0.6587], ["Y", 0.3452, 0.6454, 0.9059], ["O", 0.2839, 0.4678, 0.6944], ["Y", 0.0848, 0.2361, 0.6039], ["Y", 0.9723, 0.9205, 0.8372], ["Hf", 0.3283, 0.8251, 0.818], ["O", 0.3648, 0.8659, 0.4785], ["O", 0.9592, 0.7458, 0.8591], ["Hf", 0.2188, 0.3025, 0.6999], ["O", 0.2192, 0.1286, 0.8021], ["O", 0.1126, 0.1159, 0.969], ["O", 0.9291, 0.5185, 0.513], ["O", 0.9089, 0.1046, 0.7367], ["O", 0.1489, 0.3559, 0.647], ["O", 0.6103, 0.585, 0.9748], ["Y", 0.2472, 0.5469, 0.7565], ["Y", 0.6272, 0.0003, 0.6101], ["O", 0.7145, 0.687, 0.8126], ["O", 0.7106, 0.1393, 0.5725], ["O", 0.4599, 0.7119, 0.6817], ["O", 0.7935, 0.2965, 0.7369], ["Y", 0.8097, 0.1606, 0.6863], ["O", 0.3433, 0.8034, 0.8753], ["Y", 0.6477, 0.847, 0.8049], ["O", 0.4875, 0.5887, 0.873], ["O", 0.2199, 0.4429, 0.8572], ["Y", 0.3194, 0.8285, 0.6908], ["O", 0.0022, 0.6404, 0.956], ["O", 0.5461, 0.087, 0.8926], ["Y", 0.6892, 0.7644, 0.5543], ["O", 0.9136, 0.5602, 0.7988], ["O", 0.9117, 0.0693, 0.868], ["Y", 0.5692, 0.1889, 0.5387], ["O", 0.9554, 0.1834, 0.6452], ["O", 0.1974, 0.2161, 0.5509], ["Y", 0.7468, 0.4919, 0.5145], ["Y", 0.4711, 0.1468, 0.8339], ["Y", 0.0683, 0.721, 0.6783], ["O", 0.2293, 0.7077, 0.6428], ["O", 0.6498, 0.1308, 0.6544], ["Y", 0.3946, 0.9377, 0.5451], ["Hf", 0.9727, 0.411, 0.667], ["Y", 0.4621, 0.1971, 0.9298], ["O", 0.4844, 0.3353, 0.5643], ["O", 0.0978, 0.6797, 0.5694], ["O", 0.7156, 0.8063, 0.7406], ["O", 0.9683, 0.4785, 0.8776], ["O", 0.3849, 0.986, 0.8383], ["O", 0.2407, 0.4792, 0.5665], ["O", 0.6035, 0.3413, 0.9127], ["Y", 0.3431, 0.0763, 0.6364], ["O", 0.3527, 0.2212, 0.8793], ["O", 0.9844, 0.999, 0.5001], ["Y", 0.5479, 0.5921, 0.8121], ["O", 0.3129, 0.4936, 0.9401], ["O", 0.4545, 0.1576, 0.7657], ["O", 0.6301, 0.3755, 0.4867], ["Y", 0.2244, 0.3524, 0.9089], ["O", 0.4518, 0.7647, 0.9427], ["Y", 0.9411, 0.3987, 0.7681], ["Y", 0.6123, 0.5221, 0.9123], ["Y", 0.1801, 0.8344, 0.5965], ["Y", 0.9608, 0.5703, 0.5805], ["Y", 0.8197, 0.0314, 0.5285], ["Y", 0.1018, 0.5752, 0.841], ["Y", 0.8229, 0.6499, 0.7548], ["Hf", 0.9438, 0.5002, 0.9355], ["O", 0.7307, 0.4141, 0.5706], ["O", 0.1695, 0.9011, 0.8233], ["O", 0.4106, 0.0086, 0.6938], ["O", 0.3386, 0.8943, 0.6257], ["O", 0.0132, 0.255, 0.8023], ["O", 0.0062, 0.9456, 0.7751], ["Y", 0.0574, 0.7747, 0.9116], ["O", 0.9745, 0.1473, 0.5587], ["Y", 0.8236, 0.2757, 0.5966]]}, "definitions": "The barrier for holes is the channel's valence edge less the insulator's, and that for electrons is the insulator's conduction edge less the channel's. By our own rule, the glass's valence edge passes over one filled level for every 20 anions, which in oxides usually puts it 0.2 to 0.7 eV under the highest, and with nitrogen can put it further. Its conduction edge passes over up to as many empty levels that are spread over fewer than ten atoms.", "run_times": ["r²SCAN and HSE06 on the channel's crystal in our DFT code (8 atoms): 52 s on 16 vCPUs (AMD EPYC).", "melt, quench and vibrations of the glass with PET-MAD, 6 runs (102 atoms): 1,525 to 1,653 s each on 4 vCPUs (AMD EPYC).", "r²SCAN relaxation of the glass in our DFT code, 6 runs (102 atoms): 103 to 610 s each on 16 vCPUs (AMD EPYC, Intel Xeon).", "levels of the glass in our DFT code, once with HSE06 and twice with dielectric-dependent PBE0, 6 runs (102 atoms): 237 to 523 s each on 16 vCPUs (AMD EPYC).", "melt and quench of the insulator on the channel with PET-MAD, 10 runs (248 atoms): 1,187 to 2,760 s each on 16 vCPUs (AMD EPYC).", "r²SCAN relaxation of the stack in our DFT code, 10 runs (248 atoms): 306 to 734 s each on 16 vCPUs (AMD EPYC, Intel Xeon)."]}